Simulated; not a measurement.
{"material": "ErSb on SiGe(110)", "family": "metallic compounds on silicon and germanium", "design": {"semiconductor": "SiGe", "face": "(110)", "contact": "ErSb"}, "name": "ErSb on SiGe(110)", "semiconductor": "SiGe", "semiconductor_face": "(110)", "contact": "ErSb", "contact_structure": "rock salt", "contact_space_group": "Fm-3m", "spin": "none, so any magnetic order is left out", "terminating_element": null, "segregated_element": null, "method": "Periodic cells of alternating semiconductor and contact, each with two interfaces and its own orientation of the contact, which takes the strain. The learned potential PET-MAD chose each cell's endings and arrangement. Our DFT code then relaxed all but the semiconductor's middle in r²SCAN (PAW, 480 eV). A barrier joins r²SCAN's Fermi level to the bulk's HSE06 band edges through the electrostatic potential in that middle, with spin–orbit coupling in the valence edge. It and the interface energy are means of the cell's two interfaces. The interface energy is against the bulk semiconductor and the strained contact, whose strain energy is the learned potential's, at the chemical potentials given, which are in the middle of any range that is left free, and against the pure element for any added atoms. That with no reservoir has each cell at the potentials that favour it least, of those that the two crystals allow. A relaxation has settled once its forces are under 0.12 eV/Å and the next step promises under 0.03 eV, or once they are under 0.35 eV/Å and two steps have gained under 0.03 eV.", "check_against_measurements": {"summary": "This method failed its comparison with measurements on such contacts. Against published barriers of 12 compound contacts on Si and Ge, half of them sputtered nitrides and most with one reading, it was 0.30 eV off (root mean square). The difference between two contacts was 0.36 eV off, which is worse than the 0.26 eV of predicting none, and had the right sign in only 7 of 18 pairs that differ by 0.2 eV or more. Three of the nitrides, including the worst miss, had an amorphous layer at the interface, which the calculation lacks, but it fails without them too. SiGe and interface energies are unchecked. So these values are this method's, and aren't known to be a real contact's.", "properties": {}}, "known_limit": "Where our DFT code holds a lanthanide's 4f shell in the core, it uses pslibrary's PAW files with an added f projector. That projector was set by agreement with VASP, so a repeat in VASP isn't wholly independent.", "notes": ["the 4f electrons of Er are held in the core, as for a trivalent atom", "every interface is clean and at 0 K; the search lets the outer 3 to 4 Å of each crystal mix, which for a reactive metal can take up most or all of the contact, as that may be only 11 Å thick", "the search is short and can miss the lowest arrangement, and the barriers have no image lowering or band bending", "the k-mesh is shifted to leave out the zone's centre, so states at a band's very edge aren't sampled; a negative barrier means that the Fermi level lies in the band, and its size is rough", "VASP supplied the band edges' small steps from the k-mesh to the true extrema, and the spin–orbit shift", "the learned potential was given Y in place of Er", "SiGe is an ordered crystal, which stands for the alloy with equal parts"], "caution": "Some of these results are doubtful; see the notes after them.", "electron_barrier_eV": 0.95, "hole_barrier_eV": 0.08, "hse06_band_gap_eV": 1.03, "interface_energy_J_per_m2": 0.96, "interface_energy_with_no_reservoir_J_per_m2": 1.27, "values_are": "means over the cells", "cells_without_a_result": 0, "barrier_standard_error_eV": 0.1, "barrier_standard_error_is": "from the 0.14 eV by which such a contact's cells usually scatter", "chemical_potentials_against_the_elements_eV": {"Si": 0.01, "Ge": 0.01, "Er": -1.34, "Sb": -1.34}, "cells": [{"contact_face": "(111)", "contact_strains_percent": [4.4, 2.3], "area_angstrom2": 87.0, "formula": "Er25Ge53Sb20Si52", "electron_barrier_eV": 0.96, "hole_barrier_eV": 0.07, "interface_energy_J_per_m2": 0.87, "k_mesh": [4, 2, 1], "largest_force_eV_per_angstrom": 0.051, "relaxation_settled": true, "thickest_mixed_layer_angstrom": 0.0, "contact_atoms": 45, "contact_atoms_over_3.6_angstrom_from_the_semiconductors": 35, "structure_from_the_learned_potential": {"lattice_angstrom": [[-7.841, 0.0, 0.0], [-3.921, -11.089, 0.0], [-2.729, -2.0, 42.286]], "species": ["Sb", "Sb", "Sb", "Sb", "Sb", "Er", "Er", "Er", "Er", "Er", "Si", "Si", "Ge", "Si", "Si", "Ge", "Ge", "Ge", "Ge", "Ge", "Ge", "Si", "Si", "Ge", "Si", "Si", "Si", "Si", "Si", "Si", "Ge", "Ge", "Ge", "Ge", "Si", "Si", "Si", "Si", "Ge", "Ge", "Ge", "Ge", "Si", "Si", "Si", "Si", "Ge", "Ge", "Ge", "Ge", "Si", "Si", "Si", "Si", "Ge", "Ge", "Ge", "Ge", "Si", "Si", "Si", "Si", "Ge", "Ge", "Ge", "Ge", "Si", "Si", "Si", "Si", "Ge", "Ge", "Ge", "Ge", "Si", "Si", "Si", "Si", "Ge", "Ge", "Ge", "Ge", "Si", "Si", "Si", "Si", "Ge", "Ge", "Ge", "Ge", "Ge", "Si", "Ge", "Ge", "Ge", "Si", "Si", "Si", "Si", "Ge", "Si", "Si", "Si", "Ge", "Ge", "Ge", "Ge", "Si", "Ge", "Ge", "Si", "Ge", "Si", "Si", "Ge", "Er", "Er", "Er", "Er", "Er", "Sb", "Sb", "Sb", "Sb", "Sb", "Er", "Er", "Er", "Er", "Er", "Sb", "Sb", "Sb", "Sb", "Sb", "Er", "Er", "Er", "Er", "Er", "Sb", "Sb", "Sb", "Sb", "Sb", "Er", "Er", "Er", "Er", "Er"], "cartesian_positions_angstrom": [[-2.494, -3.685, -15.99], [-6.609, -5.865, -15.773], [-6.454, -10.383, -15.756], [-6.61, -1.362, -15.721], [-10.531, -7.992, -15.759], [-3.919, -1.649, -14.333], [-4.023, -5.589, -14.248], [-7.873, -8.238, -14.143], [-7.881, -3.6, -13.92], [-3.996, -9.942, -13.708], [-5.763, -2.835, -11.976], [-5.878, -8.329, -11.907], [-7.831, -1.315, -11.937], [-2.031, -2.793, -11.891], [-9.79, -8.462, -11.856], [-7.892, -6.734, -11.847], [-3.86, -6.954, -11.785], [-3.908, -1.17, -11.686], [-5.845, -4.144, -9.91], [-5.87, -9.679, -9.87], [-1.987, -4.135, -9.865], [-7.841, -0.041, -9.874], [-7.846, -5.507, -9.822], [-9.802, -9.707, -9.8], [-3.912, -5.59, -9.827], [-3.913, 0.032, -9.691], [-5.878, -2.79, -7.898], [-5.865, -8.32, -7.88], [-1.959, -2.793, -7.865], [-9.81, -8.315, -7.85], [-7.843, -1.394, -7.878], [-7.834, -6.929, -7.868], [-3.918, -6.914, -7.83], [-3.913, -1.404, -7.791], [-7.836, -5.553, -5.893], [-3.924, -5.536, -5.874], [-3.92, 0.008, -5.863], [0.001, -0.01, -5.901], [-9.802, -9.698, -5.884], [-5.874, -9.696, -5.898], [-5.884, -4.149, -5.902], [-1.952, -4.161, -5.886], [-5.881, -2.772, -3.921], [-1.96, -2.772, -3.921], [-5.881, -8.317, -3.921], [-9.802, -8.317, -3.921], [-7.841, -6.931, -3.921], [-3.921, -6.931, -3.921], [-3.921, -1.386, -3.921], [-7.841, -1.386, -3.921], [-3.921, 0.0, -1.96], [0.0, 0.0, -1.96], [-3.921, -5.545, -1.96], [-7.841, -5.545, -1.96], [-5.881, -4.158, -1.96], [-1.96, -4.158, -1.96], [-5.881, -9.703, -1.96], [-9.802, -9.703, -1.96], [-5.881, -8.317, 0.0], [-9.802, -8.317, 0.0], [-1.96, -2.772, 0.0], [-5.881, -2.772, 0.0], [-3.921, -1.386, 0.0], [-7.841, -1.386, 0.0], [-3.921, -6.931, 0.0], [-7.841, -6.931, 0.0], [-3.921, -5.545, 1.96], [-7.841, -5.545, 1.96], [0.0, 0.0, 1.96], [-3.921, 0.0, 1.96], [-5.881, -9.703, 1.96], [-9.802, -9.703, 1.96], [-1.96, -4.158, 1.96], [-5.881, -4.158, 1.96], [-1.96, -2.772, 3.921], [-5.881, -2.772, 3.921], [-9.802, -8.317, 3.921], [-5.881, -8.317, 3.921], [-3.921, -6.931, 3.921], [-7.841, -6.931, 3.921], [-7.841, -1.386, 3.921], [-3.921, -1.386, 3.921], [-0.009, 0.01, 5.853], [-3.919, -0.019, 5.911], [-7.836, -5.535, 5.881], [-3.931, -5.554, 5.893], [-1.97, -4.167, 5.891], [-5.877, -4.149, 5.899], [-9.796, -9.709, 5.862], [-5.887, -9.689, 5.908], [-7.866, -1.423, 7.76], [-9.78, -8.292, 7.789], [-7.828, -6.903, 7.85], [-3.932, -1.408, 7.897], [-3.914, -6.913, 7.879], [-1.976, -2.808, 7.876], [-5.883, -8.314, 7.899], [-5.903, -2.802, 7.902], [-7.857, 0.03, 9.636], [-9.803, -9.732, 9.678], [-3.917, -5.487, 9.845], [-3.917, -0.051, 9.895], [-7.873, -5.622, 9.887], [-5.9, -9.69, 9.89], [-5.925, -4.172, 9.91], [-1.911, -4.111, 9.911], [-7.668, -1.27, 11.577], [-9.981, -8.382, 11.637], [-3.993, -6.75, 11.84], [-7.963, -7.003, 11.872], [-5.972, -8.399, 11.955], [-3.877, -1.294, 11.985], [-5.9, -2.88, 11.983], [-1.822, -2.8, 11.989], [-10.538, -10.288, 13.012], [-7.838, -10.058, 14.014], [-3.897, -3.384, 14.081], [-7.836, -5.291, 14.182], [-4.083, -8.11, 14.264], [-7.804, -1.23, 14.453], [-9.159, -7.777, 15.745], [-5.29, -5.627, 15.832], [-5.17, -1.234, 15.948], [-5.394, -10.173, 16.039], [-1.422, -3.409, 16.062], [-6.542, -3.425, 17.725], [-2.716, -1.236, 17.803], [-10.459, -10.057, 17.679], [-6.656, -7.826, 17.641], [-2.7, -5.712, 17.647], [-7.883, -1.193, 19.455], [-7.93, -10.057, 19.463], [-4.021, -7.877, 19.414], [-7.938, -5.642, 19.43], [-3.987, -3.488, 19.482], [-5.352, -5.674, 21.2], [-1.361, -3.418, 21.2], [-5.303, -1.237, 21.211], [-5.308, -10.07, 21.198], [-9.249, -7.863, 21.191], [-6.63, -3.425, 22.987], [-2.688, -1.181, 22.966], [-10.547, -10.126, 22.96], [-6.666, -7.868, 22.964], [-2.726, -5.655, 22.936], [-4.01, -7.934, 24.652], [-8.023, -5.623, 24.685], [-3.952, -3.402, 24.672], [-7.967, -1.221, 24.763], [-7.97, -10.082, 24.723]]}, "structure_relaxed_in_r2scan": {"lattice_angstrom": [[-7.841, 0.0, 0.0], [-3.921, -11.089, 0.0], [-2.739, -2.004, 42.085]], "species": ["Sb", "Sb", "Sb", "Sb", "Sb", "Er", "Er", "Er", "Er", "Er", "Si", "Si", "Ge", "Si", "Si", "Ge", "Ge", "Ge", "Ge", "Ge", "Ge", "Si", "Si", "Ge", "Si", "Si", "Si", "Si", "Si", "Si", "Ge", "Ge", "Ge", "Ge", "Si", "Si", "Si", "Si", "Ge", "Ge", "Ge", "Ge", "Si", "Si", "Si", "Si", "Ge", "Ge", "Ge", "Ge", "Si", "Si", "Si", "Si", "Ge", "Ge", "Ge", "Ge", "Si", "Si", "Si", "Si", "Ge", "Ge", "Ge", "Ge", "Si", "Si", "Si", "Si", "Ge", "Ge", "Ge", "Ge", "Si", "Si", "Si", "Si", "Ge", "Ge", "Ge", "Ge", "Si", "Si", "Si", "Si", "Ge", "Ge", "Ge", "Ge", "Ge", "Si", "Ge", "Ge", "Ge", "Si", "Si", "Si", "Si", "Ge", "Si", "Si", "Si", "Ge", "Ge", "Ge", "Ge", "Si", "Ge", "Ge", "Si", "Ge", "Si", "Si", "Ge", "Er", "Er", "Er", "Er", "Er", "Sb", "Sb", "Sb", "Sb", "Sb", "Er", "Er", "Er", "Er", "Er", "Sb", "Sb", "Sb", "Sb", "Sb", "Er", "Er", "Er", "Er", "Er", "Sb", "Sb", "Sb", "Sb", "Sb", "Er", "Er", "Er", "Er", "Er"], "cartesian_positions_angstrom": [[-2.489, -3.675, -15.916], [-6.579, -5.868, -15.716], [-6.469, -10.388, -15.698], [-6.591, -1.376, -15.686], [-10.515, -7.988, -15.699], [-3.926, -1.668, -14.294], [-4.005, -5.589, -14.207], [-7.856, -8.244, -14.108], [-7.859, -3.613, -13.884], [-4.003, -9.914, -13.649], [-5.765, -2.816, -11.973], [-5.909, -8.309, -11.897], [-7.845, -1.308, -11.955], [-2.032, -2.792, -11.893], [-9.789, -8.447, -11.868], [-7.917, -6.695, -11.87], [-3.88, -6.966, -11.788], [-3.906, -1.19, -11.675], [-5.848, -4.146, -9.915], [-5.872, -9.681, -9.877], [-1.988, -4.135, -9.867], [-7.842, -0.044, -9.87], [-7.85, -5.505, -9.816], [-9.806, -9.706, -9.817], [-3.913, -5.583, -9.824], [-3.916, 0.039, -9.695], [-5.878, -2.788, -7.9], [-5.866, -8.32, -7.878], [-1.964, -2.79, -7.866], [-9.813, -8.316, -7.856], [-7.843, -1.397, -7.874], [-7.835, -6.933, -7.869], [-3.918, -6.916, -7.834], [-3.914, -1.404, -7.798], [-7.838, -5.555, -5.895], [-3.924, -5.536, -5.878], [-3.922, 0.004, -5.868], [0.001, -0.01, -5.901], [-9.802, -9.699, -5.888], [-5.876, -9.699, -5.898], [-5.884, -4.151, -5.903], [-1.952, -4.162, -5.888], [-5.881, -2.772, -3.921], [-1.96, -2.772, -3.921], [-5.881, -8.317, -3.921], [-9.802, -8.317, -3.921], [-7.841, -6.931, -3.921], [-3.921, -6.931, -3.921], [-3.921, -1.386, -3.921], [-7.841, -1.386, -3.921], [-3.921, 0.0, -1.96], [0.0, 0.0, -1.96], [-3.921, -5.545, -1.96], [-7.841, -5.545, -1.96], [-5.881, -4.158, -1.96], [-1.96, -4.158, -1.96], [-5.881, -9.703, -1.96], [-9.802, -9.703, -1.96], [-5.881, -8.317, 0.0], [-9.802, -8.317, 0.0], [-1.96, -2.772, 0.0], [-5.881, -2.772, 0.0], [-3.921, -1.386, 0.0], [-7.841, -1.386, 0.0], [-3.921, -6.931, 0.0], [-7.841, -6.931, 0.0], [-3.921, -5.545, 1.96], [-7.841, -5.545, 1.96], [0.0, 0.0, 1.96], [-3.921, 0.0, 1.96], [-5.881, -9.703, 1.96], [-9.802, -9.703, 1.96], [-1.96, -4.158, 1.96], [-5.881, -4.158, 1.96], [-1.96, -2.772, 3.921], [-5.881, -2.772, 3.921], [-9.802, -8.317, 3.921], [-5.881, -8.317, 3.921], [-3.921, -6.931, 3.921], [-7.841, -6.931, 3.921], [-7.841, -1.386, 3.921], [-3.921, -1.386, 3.921], [-0.008, 0.009, 5.863], [-3.921, -0.013, 5.916], [-7.838, -5.535, 5.884], [-3.932, -5.555, 5.899], [-1.972, -4.166, 5.898], [-5.878, -4.148, 5.907], [-9.799, -9.706, 5.875], [-5.886, -9.69, 5.912], [-7.867, -1.409, 7.784], [-9.783, -8.294, 7.815], [-7.832, -6.906, 7.854], [-3.933, -1.401, 7.905], [-3.916, -6.916, 7.891], [-1.973, -2.795, 7.882], [-5.888, -8.317, 7.909], [-5.905, -2.789, 7.908], [-7.858, 0.038, 9.668], [-9.808, -9.716, 9.736], [-3.913, -5.479, 9.85], [-3.921, -0.046, 9.91], [-7.871, -5.612, 9.878], [-5.902, -9.678, 9.922], [-5.927, -4.166, 9.914], [-1.905, -4.105, 9.915], [-7.674, -1.28, 11.61], [-9.977, -8.336, 11.709], [-4.002, -6.684, 11.891], [-7.937, -6.972, 11.892], [-5.96, -8.381, 11.983], [-3.884, -1.286, 12.031], [-5.899, -2.893, 12.008], [-1.835, -2.782, 12.003], [-10.513, -10.295, 13.037], [-7.829, -10.036, 14.016], [-3.899, -3.397, 14.086], [-7.822, -5.292, 14.185], [-4.081, -8.114, 14.243], [-7.804, -1.242, 14.425], [-9.16, -7.78, 15.749], [-5.284, -5.64, 15.827], [-5.188, -1.246, 15.941], [-5.372, -10.178, 16.007], [-1.411, -3.409, 16.035], [-6.559, -3.428, 17.694], [-2.716, -1.226, 17.732], [-10.483, -10.072, 17.638], [-6.624, -7.849, 17.61], [-2.692, -5.695, 17.628], [-7.893, -1.204, 19.408], [-7.937, -10.066, 19.404], [-4.009, -7.878, 19.368], [-7.928, -5.659, 19.389], [-3.993, -3.479, 19.428], [-5.338, -5.665, 21.143], [-1.379, -3.429, 21.129], [-5.306, -1.23, 21.147], [-5.319, -10.075, 21.133], [-9.238, -7.873, 21.127], [-6.636, -3.423, 22.889], [-2.695, -1.188, 22.878], [-10.553, -10.121, 22.874], [-6.656, -7.878, 22.871], [-2.714, -5.663, 22.86], [-4.008, -7.926, 24.56], [-8.002, -5.628, 24.567], [-3.962, -3.407, 24.575], [-7.978, -1.221, 24.664], [-7.973, -10.091, 24.631]]}}, {"contact_face": "(110)", "contact_strains_percent": [4.4, 4.4], "area_angstrom2": 87.0, "formula": "Er21Ge54Sb21Si52", "electron_barrier_eV": 0.94, "hole_barrier_eV": 0.09, "interface_energy_J_per_m2": 1.04, "k_mesh": [4, 2, 1], "largest_force_eV_per_angstrom": 0.049, "relaxation_settled": true, "thickest_mixed_layer_angstrom": 0.0, "contact_atoms": 42, "contact_atoms_over_3.6_angstrom_from_the_semiconductors": 28, "structure_from_the_learned_potential": {"lattice_angstrom": [[7.841, 0.0, 0.0], [0.0, 11.089, 0.0], [-0.028, -0.019, 41.42]], "species": ["Sb", "Sb", "Er", "Er", "Sb", "Er", "Er", "Er", "Sb", "Sb", "Er", "Sb", "Ge", "Si", "Ge", "Ge", "Si", "Si", "Ge", "Si", "Ge", "Ge", "Si", "Ge", "Si", "Ge", "Si", "Ge", "Si", "Si", "Si", "Ge", "Ge", "Si", "Si", "Ge", "Ge", "Si", "Si", "Si", "Si", "Ge", "Ge", "Ge", "Ge", "Si", "Si", "Si", "Si", "Ge", "Ge", "Ge", "Ge", "Si", "Si", "Si", "Si", "Ge", "Ge", "Ge", "Ge", "Si", "Si", "Si", "Si", "Ge", "Ge", "Ge", "Ge", "Si", "Si", "Si", "Si", "Ge", "Ge", "Ge", "Ge", "Si", "Si", "Si", "Si", "Ge", "Ge", "Ge", "Ge", "Si", "Si", "Si", "Si", "Ge", "Ge", "Ge", "Ge", "Ge", "Ge", "Si", "Si", "Ge", "Ge", "Si", "Si", "Si", "Ge", "Si", "Ge", "Ge", "Si", "Si", "Ge", "Ge", "Si", "Ge", "Si", "Si", "Ge", "Ge", "Si", "Ge", "Sb", "Er", "Sb", "Sb", "Er", "Er", "Er", "Sb", "Er", "Er", "Sb", "Sb", "Er", "Er", "Er", "Sb", "Sb", "Sb", "Er", "Er", "Er", "Sb", "Sb", "Sb", "Er", "Er", "Er", "Sb", "Sb", "Sb"], "cartesian_positions_angstrom": [[2.804, 6.768, -16.554], [0.153, 10.425, -16.515], [2.856, 1.097, -16.48], [5.422, 8.574, -16.47], [5.467, 2.97, -16.343], [0.18, 4.883, -16.247], [1.497, 8.661, -14.475], [3.805, 4.78, -14.48], [4.102, 10.414, -14.297], [1.486, 2.668, -14.296], [6.725, 1.0, -14.201], [6.438, 6.84, -14.048], [1.095, 5.913, -13.156], [5.946, 2.889, -11.997], [7.766, 9.819, -12.02], [3.843, 9.37, -11.867], [5.97, 8.206, -11.822], [2.031, 2.977, -11.74], [3.986, 4.372, -11.717], [1.706, 8.094, -11.692], [0.068, 4.304, -11.526], [5.896, 1.442, -10.001], [3.946, 11.038, -10.003], [1.983, 1.332, -9.966], [7.831, 11.078, -9.961], [5.903, 6.951, -9.759], [3.944, 5.582, -9.716], [1.948, 6.919, -9.634], [7.831, 5.574, -9.572], [1.975, 2.709, -7.922], [5.857, 2.702, -7.902], [7.846, 9.771, -7.902], [3.945, 9.772, -7.911], [5.894, 8.377, -7.848], [1.974, 8.403, -7.796], [3.924, 4.129, -7.821], [7.83, 4.07, -7.759], [0.001, 0.011, -5.896], [0.001, 5.538, -5.867], [3.924, 0.004, -5.897], [3.923, 5.543, -5.88], [5.885, 6.944, -5.898], [5.877, 1.384, -5.892], [1.965, 6.942, -5.88], [1.969, 1.387, -5.902], [1.96, 2.772, -3.921], [1.96, 8.317, -3.921], [5.881, 2.772, -3.921], [5.881, 8.317, -3.921], [0.0, 9.703, -3.921], [0.0, 4.158, -3.921], [3.921, 9.703, -3.921], [3.921, 4.158, -3.921], [3.921, 5.545, -1.96], [3.921, 0.0, -1.96], [0.0, 5.545, -1.96], [0.0, 0.0, -1.96], [1.96, 1.386, -1.96], [1.96, 6.931, -1.96], [5.881, 1.386, -1.96], [5.881, 6.931, -1.96], [5.881, 8.317, 0.0], [5.881, 2.772, 0.0], [1.96, 8.317, 0.0], [1.96, 2.772, 0.0], [3.921, 4.158, 0.0], [3.921, 9.703, 0.0], [0.0, 4.158, 0.0], [0.0, 9.703, 0.0], [0.0, 0.0, 1.96], [0.0, 5.545, 1.96], [3.921, 0.0, 1.96], [3.921, 5.545, 1.96], [5.881, 6.931, 1.96], [5.881, 1.386, 1.96], [1.96, 6.931, 1.96], [1.96, 1.386, 1.96], [1.96, 2.772, 3.921], [1.96, 8.317, 3.921], [5.881, 2.772, 3.921], [5.881, 8.317, 3.921], [0.0, 9.703, 3.921], [0.0, 4.158, 3.921], [3.921, 9.703, 3.921], [3.921, 4.158, 3.921], [3.918, 5.54, 5.88], [3.917, 0.002, 5.897], [-0.003, 5.536, 5.867], [-0.006, 0.008, 5.896], [1.962, 1.385, 5.901], [1.96, 6.94, 5.879], [5.87, 1.381, 5.89], [5.88, 6.941, 5.897], [7.82, 4.064, 7.757], [3.914, 4.121, 7.818], [1.964, 8.4, 7.794], [5.882, 8.372, 7.848], [3.935, 9.768, 7.911], [7.835, 9.766, 7.901], [5.848, 2.696, 7.9], [1.965, 2.702, 7.924], [7.816, 5.568, 9.567], [1.934, 6.909, 9.627], [3.928, 5.572, 9.712], [5.887, 6.942, 9.756], [1.968, 1.325, 9.967], [7.817, 11.07, 9.962], [3.931, 11.032, 10.003], [5.883, 1.433, 10.0], [0.052, 4.294, 11.519], [1.688, 8.077, 11.687], [3.974, 4.36, 11.714], [2.016, 2.968, 11.743], [5.947, 8.196, 11.817], [3.821, 9.361, 11.865], [7.751, 9.8, 12.014], [5.933, 2.879, 11.992], [1.067, 5.907, 13.154], [6.412, 6.827, 14.038], [6.705, 0.987, 14.2], [1.466, 2.65, 14.291], [4.083, 10.4, 14.292], [3.78, 4.767, 14.476], [1.476, 8.648, 14.473], [0.163, 4.869, 16.238], [5.443, 2.956, 16.337], [5.4, 8.559, 16.464], [2.834, 1.078, 16.472], [0.13, 10.408, 16.513], [2.779, 6.754, 16.552], [4.116, 4.8, 18.555], [6.682, 1.186, 18.573], [1.458, 8.555, 18.64], [6.727, 6.632, 18.51], [1.445, 3.027, 18.485], [4.098, 10.375, 18.632], [0.189, 4.825, 20.705], [2.723, 1.198, 20.706], [5.423, 8.456, 20.706], [2.798, 6.647, 20.707], [5.378, 2.996, 20.709], [0.126, 10.417, 20.709], [4.113, 4.8, 22.855], [6.681, 1.183, 22.841], [1.458, 8.553, 22.774], [6.725, 6.632, 22.902], [1.442, 3.027, 22.93], [4.096, 10.373, 22.784]]}, "structure_relaxed_in_r2scan": {"lattice_angstrom": [[7.841, 0.0, 0.0], [0.0, 11.089, 0.0], [-0.032, -0.018, 41.255]], "species": ["Sb", "Sb", "Er", "Er", "Sb", "Er", "Er", "Er", "Sb", "Sb", "Er", "Sb", "Ge", "Si", "Ge", "Ge", "Si", "Si", "Ge", "Si", "Ge", "Ge", "Si", "Ge", "Si", "Ge", "Si", "Ge", "Si", "Si", "Si", "Ge", "Ge", "Si", "Si", "Ge", "Ge", "Si", "Si", "Si", "Si", "Ge", "Ge", "Ge", "Ge", "Si", "Si", "Si", "Si", "Ge", "Ge", "Ge", "Ge", "Si", "Si", "Si", "Si", "Ge", "Ge", "Ge", "Ge", "Si", "Si", "Si", "Si", "Ge", "Ge", "Ge", "Ge", "Si", "Si", "Si", "Si", "Ge", "Ge", "Ge", "Ge", "Si", "Si", "Si", "Si", "Ge", "Ge", "Ge", "Ge", "Si", "Si", "Si", "Si", "Ge", "Ge", "Ge", "Ge", "Ge", "Ge", "Si", "Si", "Ge", "Ge", "Si", "Si", "Si", "Ge", "Si", "Ge", "Ge", "Si", "Si", "Ge", "Ge", "Si", "Ge", "Si", "Si", "Ge", "Ge", "Si", "Ge", "Sb", "Er", "Sb", "Sb", "Er", "Er", "Er", "Sb", "Er", "Er", "Sb", "Sb", "Er", "Er", "Er", "Sb", "Sb", "Sb", "Er", "Er", "Er", "Sb", "Sb", "Sb", "Er", "Er", "Er", "Sb", "Sb", "Sb"], "cartesian_positions_angstrom": [[2.81, 6.764, -16.491], [0.158, 10.415, -16.464], [2.838, 1.11, -16.447], [5.423, 8.589, -16.443], [5.451, 2.987, -16.308], [0.214, 4.842, -16.159], [1.51, 8.658, -14.463], [3.804, 4.785, -14.451], [4.097, 10.396, -14.314], [1.504, 2.627, -14.274], [6.705, 1.005, -14.189], [6.433, 6.857, -14.058], [1.093, 5.958, -13.165], [5.976, 2.865, -11.999], [7.746, 9.847, -12.031], [3.84, 9.376, -11.866], [5.97, 8.21, -11.812], [2.027, 2.973, -11.723], [4.011, 4.324, -11.729], [1.676, 8.13, -11.684], [0.072, 4.316, -11.552], [5.897, 1.437, -9.985], [3.942, 11.037, -9.982], [1.967, 1.322, -9.958], [7.822, 11.064, -9.932], [5.899, 6.951, -9.759], [3.945, 5.573, -9.739], [1.946, 6.917, -9.646], [7.827, 5.572, -9.59], [1.974, 2.717, -7.921], [5.852, 2.709, -7.897], [7.844, 9.755, -7.888], [3.942, 9.762, -7.898], [5.888, 8.368, -7.84], [1.976, 8.391, -7.796], [3.919, 4.137, -7.832], [7.827, 4.073, -7.773], [0.0, 0.01, -5.894], [0.001, 5.532, -5.869], [3.924, 0.008, -5.892], [3.92, 5.537, -5.881], [5.882, 6.935, -5.897], [5.876, 1.386, -5.89], [1.963, 6.936, -5.879], [1.966, 1.388, -5.904], [1.96, 2.772, -3.921], [1.96, 8.317, -3.921], [5.881, 2.772, -3.921], [5.881, 8.317, -3.921], [0.0, 9.703, -3.921], [0.0, 4.158, -3.921], [3.921, 9.703, -3.921], [3.921, 4.158, -3.921], [3.921, 5.545, -1.96], [3.921, 0.0, -1.96], [0.0, 5.545, -1.96], [0.0, 0.0, -1.96], [1.96, 1.386, -1.96], [1.96, 6.931, -1.96], [5.881, 1.386, -1.96], [5.881, 6.931, -1.96], [5.881, 8.317, 0.0], [5.881, 2.772, 0.0], [1.96, 8.317, 0.0], [1.96, 2.772, 0.0], [3.921, 4.158, 0.0], [3.921, 9.703, 0.0], [0.0, 4.158, 0.0], [0.0, 9.703, 0.0], [0.0, 0.0, 1.96], [0.0, 5.545, 1.96], [3.921, 0.0, 1.96], [3.921, 5.545, 1.96], [5.881, 6.931, 1.96], [5.881, 1.386, 1.96], [1.96, 6.931, 1.96], [1.96, 1.386, 1.96], [1.96, 2.772, 3.921], [1.96, 8.317, 3.921], [5.881, 2.772, 3.921], [5.881, 8.317, 3.921], [0.0, 9.703, 3.921], [0.0, 4.158, 3.921], [3.921, 9.703, 3.921], [3.921, 4.158, 3.921], [3.916, 5.534, 5.884], [3.92, 0.005, 5.896], [-0.003, 5.529, 5.872], [-0.004, 0.007, 5.897], [1.962, 1.386, 5.905], [1.959, 6.935, 5.881], [5.872, 1.384, 5.892], [5.877, 6.934, 5.899], [7.819, 4.071, 7.778], [3.911, 4.134, 7.838], [1.968, 8.386, 7.803], [5.88, 8.363, 7.846], [3.934, 9.759, 7.903], [7.836, 9.751, 7.894], [5.844, 2.706, 7.902], [1.966, 2.714, 7.925], [7.815, 5.567, 9.6], [1.934, 6.913, 9.656], [3.933, 5.565, 9.751], [5.886, 6.946, 9.768], [1.956, 1.318, 9.965], [7.811, 11.058, 9.94], [3.93, 11.032, 9.99], [5.886, 1.432, 9.992], [0.057, 4.308, 11.562], [1.66, 8.124, 11.697], [3.997, 4.318, 11.745], [2.013, 2.966, 11.736], [5.954, 8.204, 11.824], [3.823, 9.371, 11.879], [7.731, 9.842, 12.042], [5.962, 2.855, 12.01], [1.072, 5.95, 13.181], [6.414, 6.852, 14.076], [6.683, 0.998, 14.212], [1.485, 2.618, 14.292], [4.075, 10.383, 14.337], [3.784, 4.777, 14.472], [1.486, 8.646, 14.485], [0.192, 4.825, 16.191], [5.426, 2.975, 16.34], [5.398, 8.575, 16.474], [2.812, 1.098, 16.478], [0.133, 10.402, 16.493], [2.783, 6.749, 16.522], [4.111, 4.82, 18.526], [6.684, 1.175, 18.53], [1.46, 8.546, 18.592], [6.736, 6.631, 18.462], [1.45, 3.031, 18.472], [4.101, 10.379, 18.589], [0.167, 4.838, 20.652], [2.743, 1.196, 20.651], [5.433, 8.47, 20.65], [2.79, 6.659, 20.651], [5.384, 3.0, 20.65], [0.145, 10.415, 20.65], [4.109, 4.817, 22.774], [6.68, 1.174, 22.769], [1.456, 8.544, 22.707], [6.733, 6.629, 22.837], [1.446, 3.029, 22.829], [4.098, 10.376, 22.707]]}}], "notes_on_the_results": {"notes": ["at hole barriers under 0.13 eV the Fermi level is inside r²SCAN's own valence band, whose holes may hold the barrier up", "the search could add or remove atoms at the chemical potentials given, as if from a reservoir, and the interface energy includes what that gained; had the two crystals been their only source, with pure elements left over, the same cells would give 1.27 J/m², or less if those elements reacted in turn"]}, "run_times": ["structure search with the learned potential PET-MAD, 3 runs (148 to 192 atoms): 465 to 645 s each on 16 vCPUs (AMD EPYC).", "r²SCAN relaxation in our DFT code, 2 runs (148 to 150 atoms): 148 to 203 s each on 16 vCPUs (AMD EPYC, Intel Xeon).", "r²SCAN single point in our DFT code (150 atoms): 576 s on 16 vCPUs (AMD EPYC).", "r²SCAN single point in our DFT code (148 atoms): 153 s on 16 vCPUs (AMD EPYC)."]}